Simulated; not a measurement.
{"material": "amorphous SiO₂/largely crystalline HfO₂ with an oxide layer of 75% Sn and 25% Ti", "family": "dipole layers between amorphous silica and largely crystalline hafnia", "design": {"dopant": "Ti", "codopant": "Sn", "share": 75}, "added_cations_1e14_per_cm2": {"Sn": 5.44, "Ti": 1.81}, "method": "Learned potentials made this structure. NEP89 quenched the two films, and PET-MAD relaxed them, and then, with every mass set to 25 u, melted the middle of the stack at 5000 K, held it at 3200 K for 4.5 ps, cooled it to 1400 K in 9 ps and then to 100 K, and relaxed it. r²SCAN at 500 eV (PAW, Γ point, dipole correction) then relaxed it for up to 12 steps, towards 0.12 eV/Å. Atoms tagged 0 stayed where the potentials put them, and those tagged 2 moved as one body. The undoped stacks' and crystalline oxides' values were calculated beforehand in the DFT code, with the same PAW files. A threshold shift is the vacuum step of a blank, which is the same stack with a layer of HfO₂, less this stack's.", "check_against_measurements": "This method missed its check: for six elements, differences between mean shifts were 0.32 V off, where 0.25 was allowed and predicting no change gives 0.44. That supports a large change's direction, and not its size. The other quantities are unchecked. No measured shift was compared for Sn. Measured with Ti alone, in other stacks: about +0.25 V for 1 nm of its oxide (Maeng et al., Applied Physics Letters 96, 082905, 2010).", "limits": "There is no silicon channel, gate metal or fixed charge, and the layer was put at the interface by hand. The potentials have no explicit long-range electrostatics. PET-MAD's energies favour large dipoles more than r²SCAN's do, so it probably exaggerates differences between layers. The slab's free faces can set its gap. The melt's height is fixed by an assumed volume for each oxide, which the added thickness mostly repeats.", "note": "This is one small glass. Its step scatters from glass to glass by 0.6 to 1.2 V, depending on the layer, so only the mean of many is a prediction. A state's shares are as the DFT code divides it among the atoms, and another division would give other shares.", "zero_of_the_shifts": "The blank only adds HfO₂ to HfO₂, which should shift nothing, yet its vacuum step lies 0.26 ± 0.05 V from that of the stack with no layer, for an unknown cause. So the zero of these shifts is unsure by about that much, and those from the blank were mostly more negative than the measured ones. This layer's mean shift is negative from the blank and positive from the stack with no layer, so the calculation doesn't show which way it moves a threshold.", "threshold_shift_of_all_cells_V": {"mean": -0.177, "standard_error": 0.064, "cells": 120, "mean_from_the_stack_with_no_layer": 0.059}, "r2SCAN": {"vacuum_step_hafnia_less_silica_eV": -0.903, "slab_gap_eV": 2.703, "highest_filled_state_shares": {"O": 0.96, "Si": 0.0, "Hf": 0.04, "Sn": 0.0, "Ti": 0.0}, "lowest_empty_state_shares": {"O": 0.56, "Si": 0.05, "Hf": 0.02, "Sn": 0.36, "Ti": 0.01}, "threshold_shift_V": -0.719, "largest_force_left_eV_per_angstrom": 0.088, "dopants": {"Sn": {"effective_coordination_number": 5.73, "oxygen_bond_angstrom": 2.078, "share_of_its_oxygens_on_Si": 0.26, "share_of_its_oxygens_on_Hf": 0.67}, "Ti": {"effective_coordination_number": 4.25, "oxygen_bond_angstrom": 1.855, "share_of_its_oxygens_on_Si": 0.44, "share_of_its_oxygens_on_Hf": 0.33}}, "Si_O_Si_bridges": 41, "oxygens_on_one_Si": 14, "O_O_bonds": 0}, "structure_from_the_learned_potentials": {"cell_angstrom": [10.5, 10.5, 29.0], "elements": "O Si O Si O O O Si Si Si Si O O O O O O O Si O O O O O O O O Si Si O O O Si Si Si Si O O O O O Si O Si Si O O Si O O O Si Si Si O O Si O O O O O O O O O O Si Si O O Si O O O O Hf O Hf O Hf O O O O O O O Hf O O O O Hf O Hf Hf Hf Hf Hf O O O O O O O O Hf Hf O O O O O O O O Hf Hf O O Hf O Hf O O Hf O Hf O Hf O O Hf O Hf O Hf Hf O Hf O O O O O O O O O Sn Sn Sn O Sn O Sn O O O O O Ti O O Sn Ti", "tags": "111000110111011110001100110111010010110011110001111000000001000001000001122112111111121221121221221122221211112111222112122222222112112122121122111111111111111111111111", "positions_angstrom": [[8.145, 3.87, 11.261], [0.212, 0.756, 16.243], [6.358, 3.01, 9.433], [8.991, 2.382, 6.289], [5.299, 9.043, 7.188], [9.316, 6.219, 5.203], [2.485, 1.743, 10.639], [6.777, 1.02, 11.947], [4.609, 7.704, 7.771], [1.803, 3.205, 10.944], [2.752, 10.15, 14.816], [1.871, 9.903, 9.933], [9.418, 9.768, 7.551], [5.155, 0.873, 11.597], [6.983, 5.554, 9.639], [2.802, 3.647, 12.208], [4.052, 5.4, 9.57], [3.86, 3.095, 8.076], [1.38, 1.75, 6.648], [6.755, 5.609, 5.196], [3.355, 3.025, 16.363], [4.628, 7.85, 9.381], [10.026, 8.776, 5.202], [5.055, 3.831, 5.937], [5.69, 4.372, 11.73], [7.652, 1.193, 10.544], [8.08, 2.36, 7.643], [3.759, 6.841, 10.292], [9.606, 4.621, 11.162], [9.734, 5.756, 12.275], [10.437, 7.407, 7.401], [4.119, 9.543, 15.449], [5.292, 5.45, 5.869], [2.692, 6.386, 6.22], [2.543, 0.72, 9.333], [8.342, 5.941, 8.829], [4.135, 6.747, 11.85], [9.603, 5.341, 9.682], [0.071, 2.704, 6.562], [8.96, 0.892, 5.585], [1.934, 4.078, 9.609], [1.24, 8.547, 10.5], [0.252, 3.439, 11.338], [0.98, 7.843, 13.474], [9.948, 10.167, 6.052], [8.339, 5.241, 7.388], [8.464, 3.611, 5.37], [7.254, 1.71, 8.983], [10.038, 7.629, 14.161], [0.915, 8.597, 12.053], [1.727, 0.144, 16.025], [4.161, 2.634, 6.554], [5.199, 0.071, 7.703], [8.218, 5.172, 5.769], [0.951, 0.298, 6.05], [2.693, 2.35, 5.883], [10.4, 7.28, 5.77], [2.547, 5.174, 7.313], [3.906, 0.121, 8.682], [10.299, 8.495, 9.806], [8.208, 7.57, 8.67], [5.4, 6.366, 7.236], [3.919, 6.022, 5.186], [6.625, 0.3, 8.411], [1.715, 1.569, 8.212], [8.028, 1.101, 18.11], [4.995, 1.237, 6.577], [9.597, 8.398, 8.4], [3.162, 4.442, 8.641], [3.12, 7.67, 7.114], [1.366, 6.71, 5.368], [6.718, 4.213, 10.487], [10.44, 0.323, 17.804], [1.903, 9.73, 23.81], [1.904, 6.233, 23.814], [0.305, 7.908, 18.291], [4.303, 4.678, 19.681], [1.901, 2.73, 23.81], [4.053, 0.998, 19.684], [8.319, 3.911, 17.836], [1.545, 9.65, 18.488], [2.955, 6.36, 20.008], [5.445, 2.753, 20.218], [5.494, 6.335, 20.125], [5.465, 9.756, 20.21], [4.308, 4.483, 21.801], [4.573, 3.899, 14.019], [9.557, 4.488, 21.799], [3.054, 7.981, 23.386], [7.243, 6.189, 13.605], [0.289, 9.812, 20.119], [9.561, 7.98, 21.801], [3.087, 3.007, 19.567], [3.05, 0.981, 23.383], [6.829, 0.983, 21.997], [1.578, 6.28, 18.604], [0.468, 9.731, 22.281], [5.718, 6.232, 22.285], [4.317, 8.058, 19.723], [9.216, 7.847, 19.567], [9.554, 0.987, 21.798], [1.583, 4.483, 21.996], [9.594, 9.735, 23.749], [9.592, 2.735, 23.75], [2.456, 1.004, 18.336], [9.596, 6.232, 23.756], [6.451, 2.271, 13.064], [8.245, 2.716, 20.082], [8.917, 3.494, 15.91], [9.572, 4.286, 19.648], [6.833, 4.484, 21.995], [0.207, 2.41, 16.301], [0.251, 2.576, 20.014], [8.336, 5.959, 19.353], [4.304, 0.982, 21.8], [7.155, 6.232, 23.813], [4.345, 9.733, 23.758], [2.794, 7.907, 17.774], [3.419, 5.526, 13.19], [8.3, 0.983, 23.382], [0.216, 6.146, 20.168], [4.345, 6.23, 23.754], [8.304, 7.982, 23.384], [1.588, 7.982, 21.994], [3.05, 4.48, 23.384], [7.152, 2.734, 23.811], [6.835, 7.981, 21.996], [5.714, 2.734, 22.284], [7.154, 9.731, 23.811], [9.417, 0.934, 19.666], [8.806, 4.073, 14.002], [5.716, 9.731, 22.285], [1.697, 6.376, 13.344], [8.23, 9.655, 19.696], [0.465, 2.733, 22.281], [0.59, 4.52, 18.155], [8.302, 4.483, 23.384], [1.579, 0.982, 21.994], [2.063, 3.011, 17.836], [0.467, 6.233, 22.285], [2.969, 9.619, 19.888], [7.504, 5.953, 17.441], [4.31, 7.988, 21.803], [4.342, 2.732, 23.753], [9.776, 0.071, 15.146], [5.701, 4.23, 18.129], [1.991, 8.824, 14.282], [2.19, 7.27, 10.164], [5.482, 1.032, 18.242], [7.484, 10.493, 12.979], [7.902, 7.898, 17.908], [6.883, 9.834, 18.067], [4.663, 4.529, 16.251], [4.312, 7.827, 16.363], [3.824, 6.183, 15.1], [6.789, 2.597, 18.677], [7.059, 9.808, 16.025], [6.734, 4.211, 13.571], [3.087, 0.891, 13.831], [6.617, 4.228, 15.64], [7.887, 1.902, 15.426], [5.223, 8.688, 17.972], [8.894, 5.687, 15.985], [7.954, 0.226, 14.814], [3.154, 5.03, 17.864], [5.601, 6.382, 16.833], [4.256, 2.171, 12.854], [8.986, 6.093, 13.968]]}, "structure_after_r2SCAN": {"cell_angstrom": [10.5, 10.5, 29.0], "elements": "O Si O Si O O O Si Si Si Si O O O O O O O Si O O O O O O O O Si Si O O O Si Si Si Si O O O O O Si O Si Si O O Si O O O Si Si Si O O Si O O O O O O O O O O Si Si O O Si O O O O Hf O Hf O Hf O O O O O O O Hf O O O O Hf O Hf Hf Hf Hf Hf O O O O O O O O Hf Hf O O O O O O O O Hf Hf O O Hf O Hf O O Hf O Hf O Hf O O Hf O Hf O Hf Hf O Hf O O O O O O O O O Sn Sn Sn O Sn O Sn O O O O O Ti O O Sn Ti", "tags": "111000110111011110001100110111010010110011110001111000000001000001000001122112111111121221121221221122221211112111222112122222222112112122121122111111111111111111111111", "positions_angstrom": [[8.21, 3.927, 11.292], [0.818, 0.419, 15.99], [6.421, 2.951, 9.5], [8.991, 2.382, 6.289], [5.299, 9.043, 7.188], [9.316, 6.219, 5.203], [2.496, 1.635, 10.617], [7.095, 0.864, 11.837], [4.609, 7.704, 7.771], [1.9, 3.115, 10.959], [3.288, 9.792, 14.574], [1.844, 9.822, 9.845], [9.418, 9.768, 7.551], [5.465, 0.71, 11.496], [6.991, 5.54, 9.629], [3.01, 3.463, 12.156], [4.108, 5.376, 9.541], [3.86, 3.095, 8.076], [1.38, 1.75, 6.648], [6.755, 5.609, 5.196], [3.997, 2.592, 16.23], [4.673, 7.856, 9.368], [10.026, 8.776, 5.202], [5.055, 3.831, 5.937], [5.785, 4.383, 11.756], [7.926, 1.15, 10.423], [8.08, 2.36, 7.643], [3.823, 6.823, 10.261], [9.742, 4.583, 11.104], [9.994, 5.748, 12.153], [10.437, 7.407, 7.401], [4.711, 9.215, 15.086], [5.292, 5.45, 5.869], [2.692, 6.386, 6.22], [2.518, 0.659, 9.303], [8.342, 5.941, 8.829], [4.289, 6.75, 11.78], [9.613, 5.28, 9.624], [0.071, 2.704, 6.562], [8.96, 0.892, 5.585], [1.992, 4.047, 9.654], [1.279, 8.45, 10.452], [0.328, 3.351, 11.303], [1.358, 7.564, 13.376], [9.948, 10.167, 6.052], [8.339, 5.241, 7.388], [8.464, 3.611, 5.37], [7.321, 1.676, 8.967], [10.473, 7.389, 14.193], [1.08, 8.418, 12.026], [2.331, -0.241, 15.843], [4.161, 2.634, 6.554], [5.199, 0.071, 7.703], [8.218, 5.172, 5.769], [0.951, 0.298, 6.05], [2.693, 2.35, 5.883], [10.4, 7.28, 5.77], [2.547, 5.174, 7.313], [3.906, 0.121, 8.682], [10.307, 8.417, 9.813], [8.208, 7.57, 8.67], [5.4, 6.366, 7.236], [3.919, 6.022, 5.186], [6.625, 0.3, 8.411], [1.715, 1.569, 8.212], [8.698, 0.706, 17.89], [4.995, 1.237, 6.577], [9.597, 8.398, 8.4], [3.162, 4.442, 8.641], [3.12, 7.67, 7.114], [1.366, 6.71, 5.368], [6.76, 4.206, 10.478], [11.104, -0.019, 17.553], [2.741, 9.379, 23.507], [2.742, 5.882, 23.512], [0.983, 7.574, 18.008], [5.038, 4.344, 19.417], [2.739, 2.379, 23.508], [4.763, 0.673, 19.397], [8.965, 3.544, 17.57], [2.27, 9.313, 18.189], [3.721, 6.04, 19.693], [6.217, 2.412, 19.937], [6.291, 5.984, 19.776], [6.323, 9.371, 19.86], [5.146, 4.132, 21.498], [4.862, 3.622, 13.925], [10.395, 4.137, 21.497], [3.891, 7.63, 23.083], [7.601, 6.011, 13.599], [1.095, 9.485, 19.841], [10.399, 7.629, 21.498], [3.839, 2.667, 19.332], [3.888, 0.63, 23.08], [7.666, 0.632, 21.695], [2.29, 5.962, 18.299], [1.305, 9.38, 21.978], [6.556, 5.881, 21.982], [5.066, 7.698, 19.419], [9.957, 7.486, 19.323], [10.392, 0.636, 21.495], [2.421, 4.132, 21.693], [10.432, 9.384, 23.446], [10.43, 2.384, 23.448], [3.129, 0.67, 18.12], [10.434, 5.881, 23.454], [6.789, 2.143, 12.877], [9.018, 2.362, 19.8], [9.528, 3.176, 15.642], [10.313, 3.934, 19.367], [7.67, 4.133, 21.692], [0.805, 2.068, 16.019], [1.053, 2.238, 19.638], [9.084, 5.585, 19.149], [5.142, 0.631, 21.498], [7.993, 5.881, 23.511], [5.183, 9.382, 23.456], [3.45, 7.572, 17.444], [3.816, 5.315, 13.031], [9.137, 0.632, 23.08], [0.998, 5.804, 19.88], [5.183, 5.879, 23.451], [9.142, 7.63, 23.082], [2.426, 7.631, 21.692], [3.888, 4.129, 23.082], [7.989, 2.383, 23.509], [7.673, 7.63, 21.694], [6.552, 2.382, 21.982], [7.992, 9.38, 23.508], [10.162, 0.575, 19.392], [9.285, 3.894, 13.792], [6.554, 9.38, 21.983], [2.028, 6.075, 13.205], [9.039, 9.303, 19.468], [1.303, 2.382, 21.979], [1.265, 4.22, 17.836], [9.14, 4.132, 23.081], [2.417, 0.631, 21.691], [2.693, 2.644, 17.686], [1.305, 5.882, 21.982], [3.759, 9.266, 19.563], [8.027, 5.579, 17.356], [5.148, 7.637, 21.501], [5.179, 2.381, 23.45], [10.386, -0.231, 14.87], [6.422, 3.922, 17.886], [2.5, 8.475, 14.076], [2.249, 7.201, 10.068], [6.149, 0.716, 17.951], [7.866, 10.329, 12.8], [8.478, 7.527, 17.788], [7.555, 9.462, 17.916], [5.196, 4.181, 16.037], [4.961, 7.529, 16.051], [4.327, 5.923, 14.888], [7.507, 2.231, 18.402], [7.734, 9.468, 15.839], [7.182, 4.029, 13.398], [3.458, 0.58, 13.612], [7.084, 3.807, 15.39], [8.48, 1.593, 15.194], [5.85, 8.395, 17.641], [9.364, 5.367, 15.846], [8.54, -0.089, 14.601], [3.839, 4.668, 17.61], [6.191, 6.044, 16.555], [4.555, 1.978, 12.769], [9.366, 5.914, 13.931]]}, "run_times": ["melt and quench of 2 cells with the learned potential PET-MAD, 64 runs (168 atoms): 2,033 to 5,583 s each on 4 vCPUs (AMD EPYC, Intel Xeon).", "r²SCAN relaxation, 127 runs (168 atoms): 109 to 1,089 s each on 16 vCPUs (AMD EPYC, Intel Xeon).", "HSE06 single point, 3 runs (168 atoms): 490 to 1,494 s each on 16 vCPUs (AMD EPYC, Intel Xeon)."]}